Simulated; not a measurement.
{"formula": "YPdGa2", "space_group": "Cmcm", "property": "electric field gradients and quadrupole couplings", "method": {"name": "r²SCAN", "program": "dft", "known_error": "In our tests on 74 crystals, 83 quadrupole couplings of various elements lay typically 10% from the measured ones, and within 25% four times in five, though small ones can be far off."}, "notes": ["The gradients are for atoms at rest. Vzz is the tensor's principal value of largest size. A coupling is the size of eQVzz/h, for the isotope's tabulated quadrupole moment Q (Stone, IAEA, INDC(NDS)-0833, 2021)."], "caution": "Some of these results are doubtful; see the notes after them.", "values": {"sites": {"Y": {"Vzz_1e21_V_per_m2": 3.33, "asymmetry": 0.79}, "Pd": {"Vzz_1e21_V_per_m2": null}, "Ga": {"Vzz_1e21_V_per_m2": 4.03, "asymmetry": 0.22, "Vzz_axis": "at 82° to its shortest bond (to Ga)", "isotope": "69Ga", "quadrupole_coupling_size_MHz": 16.7, "highest_NQR_line_MHz": 8.4}}}, "structure": {"cell": {"a": 4.407, "b": 10.122, "c": 6.573}, "sites": [["Y", "4c", 0, 0.0885, 0.25], ["Pd", "4c", 0, 0.7988, 0.25], ["Ga", "8f", 0, 0.3725, 0.0549]], "relaxed_in": "r²SCAN", "starting_structure": "a calculated one from the Materials Project"}, "ground_state": {"method": "r²SCAN", "program": "dft", "energy_above_hull_meV_per_atom": 0, "magnetic_order": "none"}, "notes_on_the_results": {"notes": ["In 10²¹ V/m², Vzz comes out as −4.06 (asymmetry 0.91) at Pd. That isn't given as a value, since it's what is left of large parts that cancel, on which our codes have disagreed.", "By Löwdin's projections, Ga's p orbital along the axis of Vzz holds 0.72 electrons, and the two across it 0.82 each on average. These counts move charge from anions to cations, so they compare only between sites with like neighbours, and to about 0.03 electron. So small an imbalance says little about the gradient.", "At Y, a coarser mesh of k-points may change the gradient by up to a quarter, or by 0.04 × 10²¹ V/m² where it is small.", "Where the asymmetry is near 1, Vzz's sign and axis say little."]}, "run_times": {"this_property": ["r²SCAN single point with electric field gradients, 2 runs (8 atoms): 8 s (1,350 k-points) and 18 s (2,688 k-points) on 16 vCPUs (AMD EPYC).", "r²SCAN single point (8 atoms, 600 k-points): 13 s on 4 vCPUs (AMD EPYC).", "Together these used 7.8 vCPU-minutes."]}}